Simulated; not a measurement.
{"material": "amorphous As₁₃Te₆₃Se₂₄", "nominal_atomic_percent": {"As": 13.0, "Se": 24.0, "Te": 63.0}, "how_its_cells_were_made": "A learned potential (a NEP) cooled 6 melts of about 100 atoms (starting temperature 1200 K) at 0.7 K/ps, under 0.3 GPa, and another, PET-MAD, annealed them. VASP, in r²SCAN+rVV10 without spin, then relaxed each glass's atoms and volume at 0 K. The melts were cooled under a load, which was chosen to bring six trial glasses near their measured densities. So fast a quench leaves more disorder than a real glass has, and the composition may really crystallise or unmix.", "cell": "Number 4 of 6. One cell's values scatter about the glass's.", "atoms_in_the_cell": {"As": 12, "Se": 24, "Te": 62}, "structure": {"method": "A learned potential's quench, last relaxed in r²SCAN+rVV10 by our DFT code.", "cubic_cell_side_angstrom": 14.947, "positions_angstrom": {"As": [[10.54, 0.44, 10.09], [0.86, 1.18, 5.12], [6.03, 14.51, 6.89], [6.72, 10.96, 7.09], [13.26, 0.92, 2.63], [5.36, 10.23, 14.1], [0.31, 12.97, 11.39], [10.63, 5.65, 5.11], [14.35, 4.68, 6.35], [11.95, 11.9, 6.62], [8.34, 4.87, 11.76], [14.66, 13.67, 0.12]], "Se": [[9.39, 10.97, 13.45], [12.16, 5.48, 6.95], [0.7, 0.65, 2.73], [12.4, 1.34, 11.34], [7.8, 0.61, 5.53], [4.29, 0.71, 1.95], [2.28, 12.02, 10.44], [10.34, 4.39, 12.95], [0.86, 2.26, 12.52], [1.64, 7.26, 2.72], [5.88, 11.84, 5.02], [7.22, 13.03, 8.29], [7.73, 3.93, 4.95], [3.07, 10.62, 13.57], [11.17, 13.06, 10.28], [13.23, 0.7, 0.2], [14.18, 14.56, 5.89], [1.33, 14.13, 13.31], [14.15, 11.0, 6.05], [12.07, 6.94, 3.69], [8.58, 7.23, 11.17], [10.66, 9.99, 7.29], [2.93, 14.86, 5.28], [12.91, 12.58, 13.84]], "Te": [[14.04, 10.22, 1.93], [2.46, 13.27, 8.15], [14.45, 10.86, 12.75], [8.02, 12.65, 2.37], [6.41, 4.79, 8.55], [2.05, 9.18, 0.72], [7.73, 3.03, 0.63], [9.98, 14.44, 6.16], [11.46, 10.32, 3.05], [10.84, 6.67, 1.43], [8.81, 10.33, 5.55], [3.74, 5.61, 5.28], [14.69, 12.68, 4.15], [14.55, 3.64, 8.7], [13.21, 3.54, 2.94], [6.77, 7.59, 8.61], [11.85, 3.83, 10.88], [10.5, 3.34, 3.86], [9.1, 3.83, 9.44], [2.71, 4.93, 9.86], [7.59, 6.4, 4.24], [5.16, 13.68, 12.09], [14.13, 8.43, 8.34], [1.5, 6.89, 13.78], [0.95, 6.94, 6.76], [3.32, 11.22, 4.92], [5.17, 4.48, 11.09], [5.76, 11.05, 11.09], [4.06, 2.27, 5.59], [0.55, 8.21, 10.81], [2.56, 1.77, 10.6], [7.22, 6.91, 0.49], [3.18, 9.8, 7.33], [2.52, 3.58, 3.63], [7.87, 9.49, 1.59], [0.12, 4.75, 12.26], [0.9, 0.68, 8.6], [3.17, 7.79, 10.06], [8.49, 11.23, 11.09], [5.59, 7.68, 13.31], [10.8, 12.79, 2.04], [7.14, 13.56, 14.76], [13.64, 4.07, 14.72], [11.38, 1.25, 7.73], [4.73, 12.71, 1.81], [10.73, 7.04, 9.81], [9.54, 14.59, 13.69], [2.42, 5.07, 0.84], [5.57, 1.37, 8.83], [5.24, 8.11, 6.3], [12.09, 9.12, 11.18], [0.12, 8.69, 4.19], [7.03, 0.44, 11.05], [6.39, 2.4, 2.93], [4.6, 3.92, 14.38], [13.17, 12.52, 8.85], [10.03, 1.52, 0.74], [3.93, 1.26, 14.46], [5.0, 9.82, 1.81], [5.23, 6.27, 2.81], [10.94, 8.85, 13.66], [13.35, 6.81, 0.15]]}}, "density": {"method": "The volume that VASP's r²SCAN+rVV10 gave after the learned potential's quench.", "known_error": "It was about 4% under the measured density in 32 chalcogenide glasses and films.", "g_per_cm3": 5.32}, "thermal_conductivity": {"method": "Calculated by the harmonic theory of Allen and Feldman, in r²SCAN+rVV10 without spin, by our plane-wave PAW DFT code. That relaxed the cell's atoms again at its volume, to 0.003 eV/Å, and found its force constants by perturbation theory, at 300 eV and Γ. They were interpolated to 4×4×4 wavevectors. The long-ranged forces of the Born charges are left out in this cell, where the filled and empty levels at that k-point, which may be a defect's, lie within 0.5 eV, and the levels there are smeared by 0.05 eV. A mode's diffusivity sums its couplings to the others by the heat flux, and we gave that sum's delta function a Gaussian's standard deviation of 0.28 meV, which is four spacings of the lower half of the modes. The modes have Bose–Einstein statistics, and the structure is frozen at every temperature. Anharmonicity, the long free paths of sound waves, any electrons' heat and a film's interfaces are left out.", "known_error": "It usually reads low, and it failed its check on changes. For about 35 chalcogenide glasses and films at room temperature, it gave a median of about 0.75 of the measured value, and 0.6 to 1.15 for eight in ten. Most bulk selenides read about 0.7, as did Ge₂Sb₂Te₅, the best-measured film, while one laboratory's films and two Te-rich glasses mostly read high. It followed the changes among bulk Ge–Ga–Se glasses, but among like tellurides it did worse than assuming none. Other temperatures are unchecked, and many such glasses soften or crystallise below 600 K.", "cautions": ["Some of these results are doubtful; see the notes after them."], "at_300_k_w_per_m_k": 0.134, "along_x_y_and_z_at_300_k_w_per_m_k": [0.139, 0.136, 0.126], "by_temperature_w_per_m_k": {"100 K": 0.127, "150 K": 0.131, "200 K": 0.133, "250 K": 0.133, "300 K": 0.134, "400 K": 0.134, "500 K": 0.134, "600 K": 0.134}, "notes_on_the_results": {"cautions": ["In this cell, some interpolated modes away from Γ are imaginary, and are left out."]}}, "run_times": ["r²SCAN+rVV10 relaxation, perturbation theory and Allen–Feldman sums in our DFT code (98 atoms): 3,368 s on 16 vCPUs (AMD EPYC)."]}